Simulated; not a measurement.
{"formula": "TiNb5C5", "space_group": "C2/m", "property": "orbital make-up of the electronic states", "method": {"name": "r²SCAN, with Löwdin's projections of the states", "program": "our DFT code", "known_error": "In our tests on 61 crystals, our DFT code and VASP agreed within 0.05 eV on a centre and 1 point on a share nine times in ten, but another choice of orbitals often changes a share by 10 to 60% of itself, and typically moves a centre by 0.1 eV, or by 0.3 for an early metal's d and 0.7 for a metal's p."}, "notes": ["Our DFT code projects the states on free atoms' orbitals, made orthogonal by Löwdin's method, and our own script averages over energy, so counts and shares are approximate.", "A shell's centre is the mean energy of the middle 80% of its filled states, over all its element's atoms, and its marks are the means around their 10% and 90% points. Its count includes its share of the bonds, so a formally empty shell has one too.", "Energies are from the Fermi level, and states are counted down to −17 eV. A shell may have gaps between its marks, so its centre is a mean and needn't be a level. Weight in a distant band can pull a mark far out, and the centre too.", "Densities of states are of both spins, and are converged to about 5%, except beside narrow peaks and in dips. Those at the Fermi level are averaged over about 0.1 eV, so beside a steep edge they take in its tail.", "The rest of the states lies in shells that aren't named, such as most elements' outer s, or in no orbital, as between the atoms. Most metals' empty p shells aren't projected on, so their neighbours' counts and shares take in part of that weight."], "structure": {"cell": {"a": 9.891, "b": 4.473, "c": 6.256, "beta": 108.84}, "sites": [["Ti", "2a", 0, 0, 0], ["Nb", "2c", 0, 0, 0.5], ["Nb", "4i", 0.3269, 0, 0.6708], ["Nb", "4i", 0.3297, 0, 0.1607], ["C", "2b", 0, 0.5, 0], ["C", "4i", 0.164, 0, 0.331], ["C", "4i", 0.1671, 0, 0.8362]], "relaxed_in": "r²SCAN", "starting_structure": "a calculated one from the Alexandria database"}, "values": {"filled_shells": {"Ti 3d": {"electrons_per_atom": 2.7, "centre_eV": -3.69, "lower_mark_eV": null, "upper_mark_eV": -1.2}, "Nb 4d": {"electrons_per_atom": 4.0, "centre_eV": null, "lower_mark_eV": null, "upper_mark_eV": -0.7}, "C 2p": {"electrons_per_atom": 3.3, "centre_eV": -4.22, "lower_mark_eV": -5.9, "upper_mark_eV": -2.1}}, "states_at_the_fermi_level_per_eV_per_atom": 0.33, "mean_states_per_eV_per_atom_in_ranges_from_the_fermi_level": {"−1.5 to 0 eV": 0.33, "−0.3 to 0 eV": 0.35, "0 to 0.3 eV": 0.35, "0 to 1.5 eV": 0.41}, "shares_at_the_fermi_level_percent": {"Nb 4d": 72, "C 2p": 16, "Ti 3d": 9, "the rest": 3}, "states_at_the_fermi_level_per_eV_per_atom_of_its_element": {"Ti 3d": 0.33, "Nb 4d": 0.53, "C 2p": 0.12}}, "ground_state": {"method": "r²SCAN", "program": "our DFT code", "energy_above_hull_meV_per_atom": 29, "magnetic_order": "none"}, "notes_on_the_results": {"notes": ["Part of Nb 4d lies far down, among the s bands, which pull its lower mark down to −9.1 eV, and can pull its centre too, which comes out at −3.66 eV, so neither is given as a value.", "Part of Ti 3d lies far down, among the s bands, which pull its lower mark down to −8.4 eV, so that isn't given as a value.", "Within 1.5 eV of the Fermi level the density of states, per eV and atom and averaged over about 0.1 eV, is highest (0.65) at the upper end of that range. Within 1.5 eV of the Fermi level it is lowest (0.25) at −1.20 eV."]}, "run_times": {"this_property": ["Our DFT code, r²SCAN single point with density of states (11 atoms, 486 k-points, 2,816-point k-mesh for the density of states): 47 s on 16 vCPUs (AMD EPYC)."]}}